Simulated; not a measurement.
{"formula": "Rh4IrPt7", "space_group": "P-3m1", "property": "Mössbauer parameters", "of": {"nucleus": "193Ir"}, "method": {"name": "r²SCAN", "program": "dft", "known_error": "These runs use's own PAW data, which differ from the ground state's."}, "notes": ["Spin–orbit coupling is left out, which can move the gradients at and beside Ir and Pt. In our tests it moved some heavy elements' by next to nothing, and Bi's in Bi₂Se₃ by over half."], "caution": "Some of these results are doubtful; see the notes after them.", "structure": {"cell": {"a": 2.753, "c": 26.843}, "sites": [["Rh", "2d", "1/3", "2/3", 0.1654], ["Rh", "2d", "1/3", "2/3", 0.4177], ["Ir", "1a", 0, 0, 0], ["Pt", "1b", 0, 0, 0.5], ["Pt", "2c", 0, 0, 0.2483], ["Pt", "2d", "1/3", "2/3", 0.665], ["Pt", "2d", "1/3", "2/3", 0.9169]], "relaxed_in": "r²SCAN", "starting_structure": "a calculated one from the Alexandria database"}, "values": {"sites": {"Ir": {"isomer_shift_mm_per_s": -0.29, "quadrupole_splitting_mm_per_s": 0.2}}}, "ground_state": {"method": "r²SCAN", "program": "dft", "energy_above_hull_meV_per_atom": 46, "magnetic_order": "none"}, "notes_on_the_results": {"notes": ["The parameters are for atoms at rest. Velocities are for the γ ray of 73 keV. The splitting has the sign of eQVzz, for the ground level's tabulated quadrupole moment Q of +751 mb (Stone, IAEA, INDC(NDS)-0833, 2021).", "At Ir, a coarser mesh of k-points changes the quadrupole splitting by 0.07 mm/s.", "So its gradient, in 10²¹ V/m², isn't given as a value: Vzz = +1.30 along c and η = 0.", "By Löwdin's projections in the DFT code, Ir's d orbitals hold 7.89 electrons, and dxy + dx²−y² − (dxz + dyz)/2 − dz² is −0.03, with z along the axis of Vzz. These counts move charge from anions to cations, so they compare only between sites with like neighbours, and to about 0.03 electron. A positive imbalance makes Vzz more positive, but uneven p orbitals, which aren't counted, often outweigh it.", "The isomer shift is against Ir metal, from the density at the nucleus by a straight line that is fitted to the measured shifts of 7 sites. So few sites make the known error itself unsure, and five of them are complex ions, which we calculated in salts of our own choice."]}, "run_times": {"this_property": ["r²SCAN single point with electric field gradients (12 atoms, 1,152 k-points): 52 s on 4 vCPUs (Intel Xeon).", "r²SCAN single point with electric field gradients on a coarser k-mesh as a check (12 atoms, 648 k-points): 47 s on 4 vCPUs (Intel Xeon).", "r²SCAN single point (12 atoms, 648 k-points): 48 s on 4 vCPUs (AMD EPYC).", "Together these used 9.8 vCPU-minutes."]}}